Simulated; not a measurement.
{"material": "amorphous Hf₀.₈Ti₀.₂O₁.₇₁N₀.₁₉ on GaN", "family": "amorphous insulators on GaN and silicon carbide", "design": {"channel": "GaN", "host": "Hf", "guest": "Ti", "share": 0.2, "nitrogen": 0.1}, "what": "one periodic stack of amorphous Hf₀.₈Ti₀.₂O₁.₇₁N₀.₁₉ and GaN(0001), with two interfaces", "formula": "Ga120Hf29Ti7H18N128O69", "method": "Quenched from the melt with the learned potential PET-MAD, and partly relaxed in r²SCAN with the channel's inner planes held. The barriers use this stack's line-up, HSE06 edges for the channel, and dielectric-dependent PBE0 edges for the vibrating glass. The channel is two mirrored halves, whose backs are capped with hydrogen and face each other across a gap.", "check_against_measurements": {"summary": "Barriers for holes were compared with 18 photoemission values from three groups, mostly of simple oxides on GaN. A change of insulator within one group's values was 0.63 eV off, against 1.03 eV for predicting no change, but among the metal oxides alone it was hardly better than predicting no change. Barriers for electrons failed the same check (1.6 eV off, no better than no change), and oxynitrides, the interface's own dipole and the other properties are unchecked.", "properties": {"barrier for holes": {"bar": "missed, with an error in a change of 0.63 eV, where 0.5 was allowed and predicting no change gives 1.03", "least_change_taken_as_resolved": "0.65 eV"}}, "failed": {"barrier for electrons": "an error in a change of 1.63 eV, against a bar of 0.50 and 1.60 for predicting no change"}}, "known_limit": "Against 12 measured cases on GaN and SiC, ten of this method's conduction edges were within about 0.8 eV, as often high as low. MgO's was about 3 eV too low, and that of an oxide of Al and Ti 1.5 eV too high. So a change in the barrier for electrons between insulators was no better than predicting none.", "caveats": ["By our own rule, a cell is partly crystallised if its cations' strongest Bragg peak is over half a perfect crystal's. Glassy ones have 0.15 to 0.4 of it, and some lie between.", "The hybrid's gaps of these glasses can miss those of real films by about 2 eV either way. Silica's is 9.9 eV against a measured 8.9 (Afanas'ev and Stesmans, 2000), and MgO's barriers on GaN are 2.3 eV for holes and 0.1 for electrons, against a measured 1.2 and 2.8 (Supardan and colleagues, 2019)."], "against_photoemission": "This very pair wasn't compared. In the check's HfO₂ on GaN, the barrier for holes is 0.31 eV above the median of 2 series of measurements (whose values span 1.3 eV). Nitrogen moves the valence edge, and this design may miss by another amount.", "quench_ps": 13.8, "partly_crystallised": false, "strongest_bragg_peak_of_the_cations": 0.339, "barriers_ev": {"electrons": 0.874, "holes": 0.677}, "r2scan_gap_at_one_k_point_ev": 2.19, "largest_force_left_ev_angstrom": 0.103, "structure_from_learned_potential": {"lattice_angstrom": [[9.567, 5.524, 0.0], [-9.567, 5.524, 0.0], [0.0, 0.0, 44.228]], "sites_fractional": [["Ga", 0.9991, 0.5044, 0.637], ["Ga", 0.1677, 0.8352, 0.6368], ["Ga", 0.0046, 0.0044, 0.6333], ["Ga", 0.1622, 0.3348, 0.6341], ["Ga", 0.3342, 0.6687, 0.633], ["Ga", 0.3367, 0.1717, 0.6337], ["Ga", 0.4975, 0.501, 0.6339], ["Ga", 0.6665, 0.8348, 0.6344], ["Ga", 0.5008, 0.0012, 0.6325], ["Ga", 0.6663, 0.3343, 0.634], ["Ga", 0.8302, 0.6655, 0.6333], ["Ga", 0.8303, 0.1697, 0.6357], ["N", 0.1656, 0.667, 0.6206], ["N", 0.3323, 0.0013, 0.6202], ["N", 0.1677, 0.1712, 0.6192], ["N", 0.3304, 0.4995, 0.6201], ["N", 0.5024, 0.835, 0.619], ["N", 0.5017, 0.338, 0.619], ["N", 0.6656, 0.6691, 0.6198], ["N", 0.8334, 0.003, 0.6214], ["N", 0.6665, 0.1676, 0.6192], ["N", 0.8348, 0.5013, 0.6199], ["N", 0.9999, 0.834, 0.6207], ["N", 0.9961, 0.3366, 0.6209], ["Ga", 0.1657, 0.6663, 0.5763], ["Ga", 0.3326, 0.9998, 0.5759], ["Ga", 0.1671, 0.1676, 0.5754], ["Ga", 0.3329, 0.4996, 0.5756], ["Ga", 0.5006, 0.8336, 0.5751], ["Ga", 0.5003, 0.3339, 0.5754], ["Ga", 0.6666, 0.667, 0.5755], ["Ga", 0.8332, 0.0007, 0.5762], ["Ga", 0.6671, 0.167, 0.5754], ["Ga", 0.8341, 0.4998, 0.5758], ["Ga", 0.0005, 0.8333, 0.5761], ["Ga", 0.9992, 0.3342, 0.5763], ["N", 0.0, 0.5, 0.5612], ["N", 0.1667, 0.8333, 0.5612], ["N", 0.0, 0.0, 0.5612], ["N", 0.1667, 0.3333, 0.5612], ["N", 0.3333, 0.6667, 0.5612], ["N", 0.3333, 0.1667, 0.5612], ["N", 0.5, 0.5, 0.5612], ["N", 0.6667, 0.8333, 0.5612], ["N", 0.5, 0.0, 0.5612], ["N", 0.6667, 0.3333, 0.5612], ["N", 0.8333, 0.6667, 0.5612], ["N", 0.8333, 0.1667, 0.5612], ["Ga", 0.0, 0.5, 0.5169], ["Ga", 0.1667, 0.8333, 0.5169], ["Ga", 0.0, 0.0, 0.5169], ["Ga", 0.1667, 0.3333, 0.5169], ["Ga", 0.3333, 0.6667, 0.5169], ["Ga", 0.3333, 0.1667, 0.5169], ["Ga", 0.5, 0.5, 0.5169], ["Ga", 0.6667, 0.8333, 0.5169], ["Ga", 0.5, 0.0, 0.5169], ["Ga", 0.6667, 0.3333, 0.5169], ["Ga", 0.8333, 0.6667, 0.5169], ["Ga", 0.8333, 0.1667, 0.5169], ["N", 0.1667, 0.6667, 0.5025], ["N", 0.3333, 1.0, 0.5025], ["N", 0.1667, 0.1667, 0.5025], ["N", 0.3333, 0.5, 0.5025], ["N", 0.5, 0.8333, 0.5025], ["N", 0.5, 0.3333, 0.5025], ["N", 0.6667, 0.6667, 0.5025], ["N", 0.8333, 1.0, 0.5025], ["N", 0.6667, 0.1667, 0.5025], ["N", 0.8333, 0.5, 0.5025], ["N", 0.0, 0.8333, 0.5025], ["N", 1.0, 0.3333, 0.5025], ["Ga", 0.1667, 0.6667, 0.4582], ["Ga", 0.3333, 1.0, 0.4582], ["Ga", 0.1667, 0.1667, 0.4582], ["Ga", 0.3333, 0.5, 0.4582], ["Ga", 0.5, 0.8333, 0.4582], ["Ga", 0.5, 0.3333, 0.4582], ["Ga", 0.6667, 0.6667, 0.4582], ["Ga", 0.8333, 1.0, 0.4582], ["Ga", 0.6667, 0.1667, 0.4582], ["Ga", 0.8333, 0.5, 0.4582], ["Ga", 0.0, 0.8333, 0.4582], ["Ga", 1.0, 0.3333, 0.4582], ["N", 0.0, 0.5, 0.4438], ["N", 0.1667, 0.8333, 0.4438], ["N", 0.0, 0.0, 0.4438], ["N", 0.1667, 0.3333, 0.4438], ["N", 0.3333, 0.6667, 0.4438], ["N", 0.3333, 0.1667, 0.4438], ["N", 0.5, 0.5, 0.4438], ["N", 0.6667, 0.8333, 0.4438], ["N", 0.5, 0.0, 0.4438], ["N", 0.6667, 0.3333, 0.4438], ["N", 0.8333, 0.6667, 0.4438], ["N", 0.8333, 0.1667, 0.4438], ["Ga", 0.0, 0.5, 0.3995], ["Ga", 0.1667, 0.8333, 0.3995], ["Ga", 0.0, 0.0, 0.3995], ["Ga", 0.1667, 0.3333, 0.3995], ["Ga", 0.3333, 0.6667, 0.3995], ["Ga", 0.3333, 0.1667, 0.3995], ["Ga", 0.5, 0.5, 0.3995], ["Ga", 0.6667, 0.8333, 0.3995], ["Ga", 0.5, 0.0, 0.3995], ["Ga", 0.6667, 0.3333, 0.3995], ["Ga", 0.8333, 0.6667, 0.3995], ["Ga", 0.8333, 0.1667, 0.3995], ["N", 0.1667, 0.6667, 0.385], ["N", 0.3333, 1.0, 0.385], ["N", 0.1667, 0.1667, 0.385], ["N", 0.3333, 0.5, 0.385], ["N", 0.5, 0.8333, 0.385], ["N", 0.5, 0.3333, 0.385], ["N", 0.6667, 0.6667, 0.385], ["N", 0.8333, 1.0, 0.385], ["N", 0.6667, 0.1667, 0.385], ["N", 0.8333, 0.5, 0.385], ["N", 0.0, 0.8333, 0.385], ["N", 1.0, 0.3333, 0.385], ["H", 0.3333, 1.0, 0.362], ["H", 0.1667, 0.1667, 0.362], ["H", 0.3333, 0.5, 0.362], ["H", 0.5, 0.8333, 0.362], ["H", 0.6667, 0.6667, 0.362], ["H", 0.6667, 0.1667, 0.362], ["H", 0.8333, 0.5, 0.362], ["H", 0.0, 0.8333, 0.362], ["H", 1.0, 0.3333, 0.362], ["Ga", 0.0021, 0.5043, 0.0007], ["Ga", 0.1694, 0.8377, 0.0006], ["Ga", 0.0058, 0.0092, 0.0006], ["Ga", 0.1704, 0.3398, 0.9988], ["Ga", 0.3362, 0.6671, 0.9977], ["Ga", 0.3386, 0.1718, 0.9996], ["Ga", 0.4987, 0.5007, 0.0001], ["Ga", 0.6681, 0.8361, 0.0004], ["Ga", 0.499, 0.002, 0.9999], ["Ga", 0.67, 0.3358, 0.0031], ["Ga", 0.8374, 0.6742, 0.0003], ["Ga", 0.8375, 0.1707, 0.0002], ["N", 0.1697, 0.6695, 0.014], ["N", 0.3347, 0.0047, 0.0149], ["N", 0.1731, 0.1743, 0.0138], ["N", 0.3344, 0.5028, 0.0146], ["N", 0.5007, 0.8349, 0.0141], ["N", 0.5028, 0.3365, 0.0151], ["N", 0.6659, 0.6679, 0.0141], ["N", 0.8353, 0.0034, 0.0145], ["N", 0.6689, 0.1667, 0.0146], ["N", 0.837, 0.5065, 0.0147], ["N", 0.0051, 0.8416, 0.0149], ["N", 0.0035, 0.3383, 0.0145], ["Ga", 0.1678, 0.6671, 0.0583], ["Ga", 0.3336, 0.0008, 0.0587], ["Ga", 0.1679, 0.168, 0.0584], ["Ga", 0.3333, 0.5005, 0.0584], ["Ga", 0.4996, 0.833, 0.0582], ["Ga", 0.4997, 0.3336, 0.059], ["Ga", 0.6663, 0.6666, 0.0585], ["Ga", 0.8334, 0.0003, 0.0588], ["Ga", 0.6668, 0.1657, 0.0588], ["Ga", 0.8345, 0.5015, 0.059], ["Ga", 0.0011, 0.8346, 0.0588], ["Ga", 0.001, 0.3341, 0.0587], ["N", 0.0, 0.5, 0.0732], ["N", 0.1667, 0.8333, 0.0732], ["N", 0.0, 0.0, 0.0732], ["N", 0.1667, 0.3333, 0.0732], ["N", 0.3333, 0.6667, 0.0732], ["N", 0.3333, 0.1667, 0.0732], ["N", 0.5, 0.5, 0.0732], ["N", 0.6667, 0.8333, 0.0732], ["N", 0.5, 0.0, 0.0732], ["N", 0.6667, 0.3333, 0.0732], ["N", 0.8333, 0.6667, 0.0732], ["N", 0.8333, 0.1667, 0.0732], ["Ga", 0.0, 0.5, 0.1174], ["Ga", 0.1667, 0.8333, 0.1174], ["Ga", 0.0, 0.0, 0.1174], ["Ga", 0.1667, 0.3333, 0.1174], ["Ga", 0.3333, 0.6667, 0.1174], ["Ga", 0.3333, 0.1667, 0.1174], ["Ga", 0.5, 0.5, 0.1174], ["Ga", 0.6667, 0.8333, 0.1174], ["Ga", 0.5, 0.0, 0.1174], ["Ga", 0.6667, 0.3333, 0.1174], ["Ga", 0.8333, 0.6667, 0.1174], ["Ga", 0.8333, 0.1667, 0.1174], ["N", 0.1667, 0.6667, 0.1319], ["N", 0.3333, 1.0, 0.1319], ["N", 0.1667, 0.1667, 0.1319], ["N", 0.3333, 0.5, 0.1319], ["N", 0.5, 0.8333, 0.1319], ["N", 0.5, 0.3333, 0.1319], ["N", 0.6667, 0.6667, 0.1319], ["N", 0.8333, 1.0, 0.1319], ["N", 0.6667, 0.1667, 0.1319], ["N", 0.8333, 0.5, 0.1319], ["N", 0.0, 0.8333, 0.1319], ["N", 1.0, 0.3333, 0.1319], ["Ga", 0.1667, 0.6667, 0.1762], ["Ga", 0.3333, 1.0, 0.1762], ["Ga", 0.1667, 0.1667, 0.1762], ["Ga", 0.3333, 0.5, 0.1762], ["Ga", 0.5, 0.8333, 0.1762], ["Ga", 0.5, 0.3333, 0.1762], ["Ga", 0.6667, 0.6667, 0.1762], ["Ga", 0.8333, 1.0, 0.1762], ["Ga", 0.6667, 0.1667, 0.1762], ["Ga", 0.8333, 0.5, 0.1762], ["Ga", 0.0, 0.8333, 0.1762], ["Ga", 1.0, 0.3333, 0.1762], ["N", 0.0, 0.5, 0.1906], ["N", 0.1667, 0.8333, 0.1906], ["N", 0.0, 0.0, 0.1906], ["N", 0.1667, 0.3333, 0.1906], ["N", 0.3333, 0.6667, 0.1906], ["N", 0.3333, 0.1667, 0.1906], ["N", 0.5, 0.5, 0.1906], ["N", 0.6667, 0.8333, 0.1906], ["N", 0.5, 0.0, 0.1906], ["N", 0.6667, 0.3333, 0.1906], ["N", 0.8333, 0.6667, 0.1906], ["N", 0.8333, 0.1667, 0.1906], ["Ga", 0.0, 0.5, 0.2349], ["Ga", 0.1667, 0.8333, 0.2349], ["Ga", 0.0, 0.0, 0.2349], ["Ga", 0.1667, 0.3333, 0.2349], ["Ga", 0.3333, 0.6667, 0.2349], ["Ga", 0.3333, 0.1667, 0.2349], ["Ga", 0.5, 0.5, 0.2349], ["Ga", 0.6667, 0.8333, 0.2349], ["Ga", 0.5, 0.0, 0.2349], ["Ga", 0.6667, 0.3333, 0.2349], ["Ga", 0.8333, 0.6667, 0.2349], ["Ga", 0.8333, 0.1667, 0.2349], ["N", 0.1667, 0.6667, 0.2494], ["N", 0.3333, 1.0, 0.2494], ["N", 0.1667, 0.1667, 0.2494], ["N", 0.3333, 0.5, 0.2494], ["N", 0.5, 0.8333, 0.2494], ["N", 0.5, 0.3333, 0.2494], ["N", 0.6667, 0.6667, 0.2494], ["N", 0.8333, 1.0, 0.2494], ["N", 0.6667, 0.1667, 0.2494], ["N", 0.8333, 0.5, 0.2494], ["N", 0.0, 0.8333, 0.2494], ["N", 1.0, 0.3333, 0.2494], ["H", 0.3333, 1.0, 0.2724], ["H", 0.1667, 0.1667, 0.2724], ["H", 0.3333, 0.5, 0.2724], ["H", 0.5, 0.8333, 0.2724], ["H", 0.6667, 0.6667, 0.2724], ["H", 0.6667, 0.1667, 0.2724], ["H", 0.8333, 0.5, 0.2724], ["H", 0.0, 0.8333, 0.2724], ["H", 1.0, 0.3333, 0.2724], ["Ti", 0.0169, 0.2, 0.9319], ["Ti", 0.6218, 0.1397, 0.8156], ["O", 0.5081, 0.5261, 0.676], ["O", 0.7564, 0.1069, 0.7993], ["Hf", 0.8384, 0.3507, 0.9342], ["O", 0.6863, 0.7947, 0.7961], ["O", 0.9948, 0.1566, 0.7234], ["O", 0.4434, 0.0336, 0.726], ["Hf", 0.8486, 0.8632, 0.9368], ["Hf", 0.3475, 0.8518, 0.7012], ["Hf", 0.5069, 0.845, 0.9325], ["O", 0.3499, 0.7164, 0.8466], ["O", 0.4054, 0.541, 0.789], ["Hf", 0.1592, 0.6078, 0.8637], ["Hf", 0.8715, 0.1242, 0.7631], ["O", 0.8519, 0.7188, 0.9607], ["N", 0.2789, 0.7069, 0.7902], ["O", 0.6673, 0.479, 0.8496], ["Ti", 0.5079, 0.6868, 0.6995], ["O", 0.8651, 0.7514, 0.8417], ["O", 0.8175, 0.1804, 0.6785], ["O", 0.6776, 0.8511, 0.9575], ["O", 0.7145, 0.3823, 0.9051], ["O", 0.1455, 0.9607, 0.9075], ["Hf", 0.7773, 0.0777, 0.8791], ["O", 0.1722, 0.2827, 0.9031], ["O", 0.9235, 0.1409, 0.8428], ["O", 0.9179, 0.2719, 0.904], ["O", 0.8145, 0.6414, 0.6756], ["O", 0.6794, 0.3373, 0.9612], ["O", 0.059, 0.6718, 0.8957], ["O", 0.9075, 0.0385, 0.9069], ["Hf", 0.1912, 0.1947, 0.6997], ["O", 0.6744, 0.5158, 0.7867], ["O", 0.2077, 0.5457, 0.9029], ["O", 0.9696, 0.011, 0.7837], ["O", 0.9916, 0.5042, 0.6813], ["N", 0.9688, 0.5124, 0.7818], ["O", 0.6312, 0.0095, 0.9086], ["Hf", 0.3969, 0.1491, 0.7561], ["O", 0.1413, 0.4748, 0.7378], ["Ti", 0.1393, 0.6152, 0.7615], ["Hf", 0.0676, 0.9151, 0.7633], ["Hf", 0.8411, 0.5798, 0.8189], ["N", 0.1666, 0.8164, 0.6791], ["O", 0.1072, 0.4137, 0.844], ["O", 0.473, 0.4677, 0.9586], ["Ti", 0.2947, 0.8542, 0.8128], ["O", 0.3352, 0.8416, 0.9113], ["O", 0.3689, 0.6946, 0.6742], ["O", 0.3617, 0.2864, 0.7811], ["Ti", 0.9663, 0.3879, 0.8131], ["O", 0.1333, 0.7538, 0.7384], ["N", 0.81, 0.2574, 0.7362], ["Hf", 0.2503, 0.3847, 0.767], ["O", 0.4602, 0.1725, 0.9018], ["O", 0.4768, 0.9859, 0.9588], ["O", 0.5143, 0.6899, 0.9065], ["Hf", 0.5291, 0.3419, 0.9331], ["O", 0.9695, 0.5316, 0.8411], ["Hf", 0.4762, 0.7228, 0.8136], ["Hf", 0.1231, 0.2344, 0.8592], ["O", 0.7731, 0.3449, 0.8102], ["O", 0.9948, 0.512, 0.9567], ["N", 0.3365, 0.6557, 0.9549], ["O", 0.1812, 0.8359, 0.9587], ["O", 0.7087, 0.8922, 0.8556], ["O", 0.5097, 0.9956, 0.6748], ["Hf", 0.171, 0.6708, 0.9339], ["O", 0.5218, 0.5993, 0.8399], ["O", 0.332, 0.1959, 0.6742], ["O", 0.0534, 0.0124, 0.852], ["O", 0.0488, 0.3008, 0.7854], ["N", 0.9198, 0.8288, 0.728], ["O", 0.4387, 0.7579, 0.7263], ["Hf", 0.7512, 0.3773, 0.7622], ["O", 0.5701, 0.1888, 0.7796], ["O", 0.1683, 0.3427, 0.9564], ["O", 0.5705, 0.3105, 0.7319], ["O", 0.4975, 0.2325, 0.8342], ["Hf", 0.9855, 0.6957, 0.7027], ["O", 0.8672, 0.2069, 0.9586], ["Hf", 0.0332, 0.8336, 0.875], ["O", 0.7503, 0.9428, 0.7417], ["Hf", 0.867, 0.9354, 0.8271], ["O", 0.3642, 0.1748, 0.9572], ["N", 0.6521, 0.3264, 0.6759], ["O", 0.1629, 0.8067, 0.844], ["Hf", 0.9882, 0.3419, 0.7041], ["O", 0.2615, 0.9707, 0.7848], ["Hf", 0.6358, 0.1729, 0.7019], ["Ti", 0.5914, 0.2833, 0.8707], ["O", 0.303, 0.3561, 0.7271], ["O", 0.2032, 0.074, 0.7353], ["Hf", 0.743, 0.7113, 0.7621], ["O", 0.8112, 0.5409, 0.7308], ["O", 0.6061, 0.6268, 0.7278], ["O", 0.6725, 0.8307, 0.6789], ["O", 0.017, 0.0247, 0.6753], ["Hf", 0.6257, 0.6297, 0.8793], ["Hf", 0.343, 0.4921, 0.9253], ["Hf", 0.6403, 0.4766, 0.7002], ["O", 0.2967, 0.3164, 0.8378], ["Hf", 0.4802, 0.4087, 0.8188], ["O", 0.9994, 0.0403, 0.9587], ["Hf", 0.3197, 0.0036, 0.9295], ["Hf", 0.8543, 0.9451, 0.7049], ["N", 0.4924, 0.4464, 0.8998], ["O", 0.8273, 0.7543, 0.8983], ["O", 0.1314, 0.3244, 0.6764], ["O", 0.4898, 0.9466, 0.8162], ["O", 0.6794, 0.1826, 0.8587], ["O", 0.9218, 0.741, 0.7857]]}, "structure_after_r2scan": {"lattice_angstrom": [[9.567, 5.524, 0.0], [-9.567, 5.524, 0.0], [0.0, 0.0, 44.228]], "sites_fractional": [["Ga", 0.9967, 0.5012, 0.637], ["Ga", 0.1647, 0.8313, 0.6375], ["Ga", 0.0012, 0.0008, 0.6338], ["Ga", 0.1597, 0.331, 0.6342], ["Ga", 0.3321, 0.6655, 0.6328], ["Ga", 0.3339, 0.1681, 0.6337], ["Ga", 0.4952, 0.4978, 0.6339], ["Ga", 0.6642, 0.8319, 0.6346], ["Ga", 0.4988, 0.9983, 0.6322], ["Ga", 0.6642, 0.3315, 0.6342], ["Ga", 0.8273, 0.662, 0.6339], ["Ga", 0.8277, 0.1665, 0.6356], ["N", 0.1635, 0.6642, 0.6207], ["N", 0.3299, 0.9978, 0.6203], ["N", 0.1647, 0.1675, 0.6193], ["N", 0.3281, 0.4962, 0.62], ["N", 0.5008, 0.8322, 0.6189], ["N", 0.4991, 0.335, 0.6191], ["N", 0.6635, 0.6664, 0.6199], ["N", 0.8311, 0.0001, 0.6213], ["N", 0.6644, 0.1652, 0.6191], ["N", 0.8328, 0.499, 0.62], ["N", 0.9972, 0.8308, 0.621], ["N", 0.994, 0.3338, 0.6209], ["Ga", 0.1654, 0.6661, 0.5764], ["Ga", 0.3322, 0.9993, 0.576], ["Ga", 0.1667, 0.1671, 0.5756], ["Ga", 0.3326, 0.4991, 0.5757], ["Ga", 0.5006, 0.8333, 0.5752], ["Ga", 0.5001, 0.3336, 0.5755], ["Ga", 0.6665, 0.6668, 0.5757], ["Ga", 0.8329, 0.0003, 0.5763], ["Ga", 0.6669, 0.1669, 0.5755], ["Ga", 0.8338, 0.4997, 0.576], ["Ga", 0.0002, 0.8328, 0.5764], ["Ga", 0.9989, 0.334, 0.5764], ["N", 0.0, 0.5, 0.5612], ["N", 0.1667, 0.8333, 0.5612], ["N", 0.0, 0.0, 0.5612], ["N", 0.1667, 0.3333, 0.5612], ["N", 0.3333, 0.6667, 0.5612], ["N", 0.3333, 0.1667, 0.5612], ["N", 0.5, 0.5, 0.5612], ["N", 0.6667, 0.8333, 0.5612], ["N", 0.5, 0.0, 0.5612], ["N", 0.6667, 0.3333, 0.5612], ["N", 0.8333, 0.6667, 0.5612], ["N", 0.8333, 0.1667, 0.5612], ["Ga", 0.0, 0.5, 0.5169], ["Ga", 0.1667, 0.8333, 0.5169], ["Ga", 0.0, 0.0, 0.5169], ["Ga", 0.1667, 0.3333, 0.5169], ["Ga", 0.3333, 0.6667, 0.5169], ["Ga", 0.3333, 0.1667, 0.5169], ["Ga", 0.5, 0.5, 0.5169], ["Ga", 0.6667, 0.8333, 0.5169], ["Ga", 0.5, 0.0, 0.5169], ["Ga", 0.6667, 0.3333, 0.5169], ["Ga", 0.8333, 0.6667, 0.5169], ["Ga", 0.8333, 0.1667, 0.5169], ["N", 0.1667, 0.6667, 0.5025], ["N", 0.3333, 1.0, 0.5025], ["N", 0.1667, 0.1667, 0.5025], ["N", 0.3333, 0.5, 0.5025], ["N", 0.5, 0.8333, 0.5025], ["N", 0.5, 0.3333, 0.5025], ["N", 0.6667, 0.6667, 0.5025], ["N", 0.8333, 1.0, 0.5025], ["N", 0.6667, 0.1667, 0.5025], ["N", 0.8333, 0.5, 0.5025], ["N", 0.0, 0.8333, 0.5025], ["N", 1.0, 0.3333, 0.5025], ["Ga", 0.1667, 0.6667, 0.4582], ["Ga", 0.3333, 1.0, 0.4582], ["Ga", 0.1667, 0.1667, 0.4582], ["Ga", 0.3333, 0.5, 0.4582], ["Ga", 0.5, 0.8333, 0.4582], ["Ga", 0.5, 0.3333, 0.4582], ["Ga", 0.6667, 0.6667, 0.4582], ["Ga", 0.8333, 1.0, 0.4582], ["Ga", 0.6667, 0.1667, 0.4582], ["Ga", 0.8333, 0.5, 0.4582], ["Ga", 0.0, 0.8333, 0.4582], ["Ga", 1.0, 0.3333, 0.4582], ["N", 0.0, 0.5, 0.4438], ["N", 0.1667, 0.8333, 0.4438], ["N", 0.0, 0.0, 0.4438], ["N", 0.1667, 0.3333, 0.4438], ["N", 0.3333, 0.6667, 0.4438], ["N", 0.3333, 0.1667, 0.4438], ["N", 0.5, 0.5, 0.4438], ["N", 0.6667, 0.8333, 0.4438], ["N", 0.5, 0.0, 0.4438], ["N", 0.6667, 0.3333, 0.4438], ["N", 0.8333, 0.6667, 0.4438], ["N", 0.8333, 0.1667, 0.4438], ["Ga", 0.0, 0.5, 0.3995], ["Ga", 0.1667, 0.8333, 0.3995], ["Ga", 0.0, 0.0, 0.3995], ["Ga", 0.1667, 0.3333, 0.3995], ["Ga", 0.3333, 0.6667, 0.3995], ["Ga", 0.3333, 0.1667, 0.3995], ["Ga", 0.5, 0.5, 0.3995], ["Ga", 0.6667, 0.8333, 0.3995], ["Ga", 0.5, 0.0, 0.3995], ["Ga", 0.6667, 0.3333, 0.3995], ["Ga", 0.8333, 0.6667, 0.3995], ["Ga", 0.8333, 0.1667, 0.3995], ["N", 0.1667, 0.6667, 0.385], ["N", 0.3333, 1.0, 0.385], ["N", 0.1667, 0.1667, 0.385], ["N", 0.3333, 0.5, 0.385], ["N", 0.5, 0.8333, 0.385], ["N", 0.5, 0.3333, 0.385], ["N", 0.6667, 0.6667, 0.385], ["N", 0.8333, 1.0, 0.385], ["N", 0.6667, 0.1667, 0.385], ["N", 0.8333, 0.5, 0.385], ["N", 0.0, 0.8333, 0.385], ["N", 1.0, 0.3333, 0.385], ["H", 0.3333, 1.0, 0.362], ["H", 0.1667, 0.1667, 0.362], ["H", 0.3333, 0.5, 0.362], ["H", 0.5, 0.8333, 0.362], ["H", 0.6667, 0.6667, 0.362], ["H", 0.6667, 0.1667, 0.362], ["H", 0.8333, 0.5, 0.362], ["H", 0.0, 0.8333, 0.362], ["H", 1.0, 0.3333, 0.362], ["Ga", 0.0023, 0.5017, 0.0004], ["Ga", 0.1694, 0.834, 0.0003], ["Ga", 0.006, 0.0067, 0.0004], ["Ga", 0.1703, 0.3369, 0.9982], ["Ga", 0.3365, 0.6637, 0.9975], ["Ga", 0.3387, 0.1684, 0.9993], ["Ga", 0.4985, 0.497, 0.9999], ["Ga", 0.6684, 0.8339, 0.0008], ["Ga", 0.4992, 0.9989, 0.9996], ["Ga", 0.6705, 0.3337, 0.0028], ["Ga", 0.8373, 0.6718, 0.0008], ["Ga", 0.8373, 0.1682, 0.0], ["N", 0.1698, 0.6665, 0.0139], ["N", 0.3348, 0.0015, 0.0147], ["N", 0.1734, 0.172, 0.0136], ["N", 0.3343, 0.4992, 0.0145], ["N", 0.5008, 0.8323, 0.0141], ["N", 0.5032, 0.3333, 0.015], ["N", 0.6654, 0.6651, 0.0143], ["N", 0.8361, 0.0016, 0.0145], ["N", 0.6688, 0.1645, 0.0144], ["N", 0.8376, 0.5042, 0.0147], ["N", 0.006, 0.8397, 0.0148], ["N", 0.0038, 0.336, 0.0143], ["Ga", 0.1677, 0.6667, 0.0582], ["Ga", 0.3335, 0.0004, 0.0585], ["Ga", 0.1681, 0.168, 0.0581], ["Ga", 0.3331, 0.5001, 0.0582], ["Ga", 0.4995, 0.8327, 0.0582], ["Ga", 0.4997, 0.3333, 0.0589], ["Ga", 0.6659, 0.6661, 0.0585], ["Ga", 0.8336, 0.0002, 0.0587], ["Ga", 0.6667, 0.1654, 0.0587], ["Ga", 0.8345, 0.5012, 0.0589], ["Ga", 0.0014, 0.8347, 0.0587], ["Ga", 0.0011, 0.3339, 0.0584], ["N", 0.0, 0.5, 0.0732], ["N", 0.1667, 0.8333, 0.0732], ["N", 0.0, 0.0, 0.0732], ["N", 0.1667, 0.3333, 0.0732], ["N", 0.3333, 0.6667, 0.0732], ["N", 0.3333, 0.1667, 0.0732], ["N", 0.5, 0.5, 0.0732], ["N", 0.6667, 0.8333, 0.0732], ["N", 0.5, 0.0, 0.0732], ["N", 0.6667, 0.3333, 0.0732], ["N", 0.8333, 0.6667, 0.0732], ["N", 0.8333, 0.1667, 0.0732], ["Ga", 0.0, 0.5, 0.1174], ["Ga", 0.1667, 0.8333, 0.1174], ["Ga", 0.0, 0.0, 0.1174], ["Ga", 0.1667, 0.3333, 0.1174], ["Ga", 0.3333, 0.6667, 0.1174], ["Ga", 0.3333, 0.1667, 0.1174], ["Ga", 0.5, 0.5, 0.1174], ["Ga", 0.6667, 0.8333, 0.1174], ["Ga", 0.5, 0.0, 0.1174], ["Ga", 0.6667, 0.3333, 0.1174], ["Ga", 0.8333, 0.6667, 0.1174], ["Ga", 0.8333, 0.1667, 0.1174], ["N", 0.1667, 0.6667, 0.1319], ["N", 0.3333, 1.0, 0.1319], ["N", 0.1667, 0.1667, 0.1319], ["N", 0.3333, 0.5, 0.1319], ["N", 0.5, 0.8333, 0.1319], ["N", 0.5, 0.3333, 0.1319], ["N", 0.6667, 0.6667, 0.1319], ["N", 0.8333, 1.0, 0.1319], ["N", 0.6667, 0.1667, 0.1319], ["N", 0.8333, 0.5, 0.1319], ["N", 0.0, 0.8333, 0.1319], ["N", 1.0, 0.3333, 0.1319], ["Ga", 0.1667, 0.6667, 0.1762], ["Ga", 0.3333, 1.0, 0.1762], ["Ga", 0.1667, 0.1667, 0.1762], ["Ga", 0.3333, 0.5, 0.1762], ["Ga", 0.5, 0.8333, 0.1762], ["Ga", 0.5, 0.3333, 0.1762], ["Ga", 0.6667, 0.6667, 0.1762], ["Ga", 0.8333, 1.0, 0.1762], ["Ga", 0.6667, 0.1667, 0.1762], ["Ga", 0.8333, 0.5, 0.1762], ["Ga", 0.0, 0.8333, 0.1762], ["Ga", 1.0, 0.3333, 0.1762], ["N", 0.0, 0.5, 0.1906], ["N", 0.1667, 0.8333, 0.1906], ["N", 0.0, 0.0, 0.1906], ["N", 0.1667, 0.3333, 0.1906], ["N", 0.3333, 0.6667, 0.1906], ["N", 0.3333, 0.1667, 0.1906], ["N", 0.5, 0.5, 0.1906], ["N", 0.6667, 0.8333, 0.1906], ["N", 0.5, 0.0, 0.1906], ["N", 0.6667, 0.3333, 0.1906], ["N", 0.8333, 0.6667, 0.1906], ["N", 0.8333, 0.1667, 0.1906], ["Ga", 0.0, 0.5, 0.2349], ["Ga", 0.1667, 0.8333, 0.2349], ["Ga", 0.0, 0.0, 0.2349], ["Ga", 0.1667, 0.3333, 0.2349], ["Ga", 0.3333, 0.6667, 0.2349], ["Ga", 0.3333, 0.1667, 0.2349], ["Ga", 0.5, 0.5, 0.2349], ["Ga", 0.6667, 0.8333, 0.2349], ["Ga", 0.5, 0.0, 0.2349], ["Ga", 0.6667, 0.3333, 0.2349], ["Ga", 0.8333, 0.6667, 0.2349], ["Ga", 0.8333, 0.1667, 0.2349], ["N", 0.1667, 0.6667, 0.2494], ["N", 0.3333, 1.0, 0.2494], ["N", 0.1667, 0.1667, 0.2494], ["N", 0.3333, 0.5, 0.2494], ["N", 0.5, 0.8333, 0.2494], ["N", 0.5, 0.3333, 0.2494], ["N", 0.6667, 0.6667, 0.2494], ["N", 0.8333, 1.0, 0.2494], ["N", 0.6667, 0.1667, 0.2494], ["N", 0.8333, 0.5, 0.2494], ["N", 0.0, 0.8333, 0.2494], ["N", 1.0, 0.3333, 0.2494], ["H", 0.3333, 1.0, 0.2724], ["H", 0.1667, 0.1667, 0.2724], ["H", 0.3333, 0.5, 0.2724], ["H", 0.5, 0.8333, 0.2724], ["H", 0.6667, 0.6667, 0.2724], ["H", 0.6667, 0.1667, 0.2724], ["H", 0.8333, 0.5, 0.2724], ["H", 0.0, 0.8333, 0.2724], ["H", 1.0, 0.3333, 0.2724], ["Ti", 0.017, 0.1925, 0.9311], ["Ti", 0.6102, 0.1367, 0.8162], ["O", 0.5034, 0.5183, 0.6759], ["O", 0.7841, 0.1506, 0.8001], ["Hf", 0.8397, 0.3439, 0.9339], ["O", 0.6839, 0.7847, 0.7955], ["O", 0.992, 0.1514, 0.7235], ["O", 0.4377, 0.0245, 0.7255], ["Hf", 0.8467, 0.856, 0.9371], ["Hf", 0.3468, 0.8458, 0.7004], ["Hf", 0.5076, 0.8353, 0.9324], ["O", 0.3407, 0.7057, 0.8448], ["O", 0.4053, 0.5321, 0.7892], ["Hf", 0.1501, 0.5848, 0.8625], ["Hf", 0.8734, 0.1219, 0.7632], ["O", 0.8505, 0.7131, 0.9611], ["N", 0.2755, 0.6982, 0.7888], ["O", 0.6561, 0.4615, 0.8502], ["Ti", 0.5041, 0.679, 0.6996], ["O", 0.8481, 0.7257, 0.8442], ["O", 0.8126, 0.1732, 0.6781], ["O", 0.6776, 0.8466, 0.9581], ["O", 0.7117, 0.3692, 0.9045], ["O", 0.1442, 0.9441, 0.9071], ["Hf", 0.7747, 0.064, 0.8785], ["O", 0.169, 0.268, 0.9024], ["O", 0.9192, 0.117, 0.8424], ["O", 0.9166, 0.2621, 0.9036], ["O", 0.8086, 0.6342, 0.6761], ["O", 0.6826, 0.3352, 0.961], ["O", 0.0561, 0.6535, 0.8951], ["O", 0.9059, 0.0286, 0.9063], ["Hf", 0.1852, 0.1844, 0.6999], ["O", 0.6689, 0.5057, 0.7874], ["O", 0.2113, 0.5369, 0.9019], ["O", 0.9631, 0.0012, 0.784], ["O", 0.9865, 0.4972, 0.6809], ["N", 0.9585, 0.4916, 0.7832], ["O", 0.6294, 0.9986, 0.9079], ["Hf", 0.3892, 0.1342, 0.7564], ["O", 0.1357, 0.4677, 0.7372], ["Ti", 0.1273, 0.5999, 0.7621], ["Hf", 0.0624, 0.9046, 0.7642], ["Hf", 0.8388, 0.5622, 0.8196], ["N", 0.1613, 0.8088, 0.6799], ["O", 0.0988, 0.3893, 0.8436], ["O", 0.4709, 0.4575, 0.9589], ["Ti", 0.2924, 0.8383, 0.8132], ["O", 0.336, 0.833, 0.9112], ["O", 0.3666, 0.69, 0.6737], ["O", 0.3601, 0.2783, 0.7808], ["Ti", 0.9454, 0.3534, 0.8138], ["O", 0.1134, 0.7371, 0.7403], ["N", 0.8083, 0.2541, 0.7352], ["Hf", 0.2518, 0.3778, 0.7664], ["O", 0.4577, 0.162, 0.9016], ["O", 0.4779, 0.9784, 0.9586], ["O", 0.5198, 0.6831, 0.9066], ["Hf", 0.5284, 0.3333, 0.933], ["O", 0.9529, 0.4974, 0.8429], ["Hf", 0.4773, 0.7134, 0.8135], ["Hf", 0.1194, 0.213, 0.8589], ["O", 0.7542, 0.343, 0.8108], ["O", 0.9964, 0.5049, 0.9565], ["N", 0.3368, 0.6474, 0.9548], ["O", 0.1817, 0.826, 0.9586], ["O", 0.7054, 0.8738, 0.8559], ["O", 0.5067, 0.9895, 0.6742], ["Hf", 0.1726, 0.662, 0.9331], ["O", 0.517, 0.588, 0.84], ["O", 0.3243, 0.1837, 0.6742], ["O", 0.0514, 0.9902, 0.8513], ["O", 0.0538, 0.2936, 0.7848], ["N", 0.9111, 0.8203, 0.7292], ["O", 0.4342, 0.7505, 0.7259], ["Hf", 0.7436, 0.3647, 0.7625], ["O", 0.5652, 0.1735, 0.7782], ["O", 0.1657, 0.3351, 0.9559], ["O", 0.5647, 0.3, 0.7318], ["O", 0.4954, 0.2135, 0.8332], ["Hf", 0.9786, 0.6895, 0.7034], ["O", 0.8638, 0.1999, 0.9584], ["Hf", 0.0274, 0.8143, 0.8756], ["O", 0.7431, 0.9468, 0.7413], ["Hf", 0.864, 0.9125, 0.8271], ["O", 0.3638, 0.1653, 0.9572], ["N", 0.6493, 0.3214, 0.676], ["O", 0.1449, 0.7776, 0.8418], ["Hf", 0.9843, 0.3359, 0.7038], ["O", 0.2585, 0.9592, 0.7849], ["Hf", 0.6322, 0.1669, 0.702], ["Ti", 0.5899, 0.2722, 0.8713], ["O", 0.3015, 0.3497, 0.7262], ["O", 0.1957, 0.0653, 0.7359], ["Hf", 0.7386, 0.6917, 0.7624], ["O", 0.8008, 0.536, 0.7324], ["O", 0.5995, 0.6204, 0.728], ["O", 0.6689, 0.8243, 0.6789], ["O", 0.0087, 0.015, 0.6757], ["Hf", 0.631, 0.623, 0.8785], ["Hf", 0.3468, 0.4853, 0.9246], ["Hf", 0.6322, 0.4669, 0.7009], ["O", 0.2962, 0.2985, 0.8387], ["Hf", 0.4769, 0.399, 0.8188], ["O", 0.999, 0.0329, 0.9584], ["Hf", 0.3195, 0.9938, 0.9294], ["Hf", 0.8468, 0.9391, 0.7058], ["N", 0.4934, 0.4391, 0.9001], ["O", 0.8296, 0.7443, 0.8996], ["O", 0.1268, 0.315, 0.6761], ["O", 0.495, 0.9384, 0.8152], ["O", 0.6796, 0.1736, 0.8587], ["O", 0.9184, 0.735, 0.7882]]}, "definitions": "The barrier for holes is the channel's valence edge less the insulator's, and that for electrons is the insulator's conduction edge less the channel's. By our own rule, the glass's valence edge passes over one filled level for every 20 anions, which in oxides usually puts it 0.2 to 0.7 eV under the highest, and with nitrogen can put it further. Its conduction edge passes over up to as many empty levels that are spread over fewer than ten atoms.", "run_times": ["r²SCAN and HSE06 on the channel's crystal (4 atoms): 11 s on 16 vCPUs (Intel Xeon).", "melt, quench and vibrations of the glass with PET-MAD, 6 runs (102 atoms): 1,681 to 1,885 s each on 4 vCPUs (AMD EPYC).", "r²SCAN relaxation of the glass in the DFT code, 6 runs (102 atoms): 253 to 744 s each on 16 vCPUs (AMD EPYC, Intel Xeon).", "levels of the glass in the DFT code, once with HSE06 and twice with dielectric-dependent PBE0, 6 runs (102 atoms): 489 to 1,122 s each on 16 vCPUs (AMD EPYC, Intel Xeon).", "melt and quench of the insulator on the channel with PET-MAD, 10 runs (281 atoms): 656 to 2,277 s each on 16 vCPUs (AMD EPYC, Intel Xeon).", "r²SCAN relaxation of the stack in the DFT code, 10 runs (371 atoms): 408 to 993 s each on 16 vCPUs (AMD EPYC, Intel Xeon)."]}